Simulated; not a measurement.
{"property": "capture of carriers at a defect's level", "host": "zinc-blende CdTe", "formula": "CdTe", "space_group": "F-43m", "defect": "Ag on a site of Cd", "symbol": "Ag_Cd", "level": "(0/-1)", "series": ["Capture at the levels of Ag_Cd in zinc-blende CdTe", "Capture at the (0/-1) level of Ag_Cd in zinc-blende CdTe, alone and with a neighbouring defect", "Capture at the (0/-1) level of defects on a site of Cd in zinc-blende CdTe", "Capture at the (0/-1) level of Ag on a cation's site, in several hosts"], "method": "Every value is calculated by DFT, and not measured, in our plane-wave PAW DFT code. Each is under its method's name: the screened hybrid HSE06; DD-r²SCAN, which is r²SCAN with a share of 1/ε∞ = 0.133 of unscreened exact exchange; the middle-range hybrid HISS; or plain r²SCAN, whose gap is too narrow. The cell has 216 sites, on r²SCAN's lattice, with one mean-value k-point and smooth cutoffs centred on 330 eV (HSE06 and HISS) and 540 eV (DD-r²SCAN and r²SCAN). The defect's runs and the band edges take large frozen cores for Cd and Te. Each charge's start came from a search of many sites, shapes and spins in r²SCAN and HSE06, on an earlier build. HSE06 relaxed those starts. To find two states that a downhill path joins, one charge's structure is then given the other charge and relaxed. Each method relaxed both states at those spins, and followed each along the line through the minima, with closed shells kept unpolarised. Lower electronic states were searched for at both minima's structures, and not at the other points. The points take a looser SCF tolerance than the default, which moved a test's energy by under 0.2 meV. Where the carrier leaves its orbital on the defect, the difference of the two curves is extended as a straight line. Levels have Kumagai and Oba's correction (Phys. Rev. B 89, 195205), and count from that method's own band edges. The ions beyond the cell are added, as a second vibration that a point charge displaces, to the relaxation energies, Huang–Rhys factors, light, barriers and cross-sections. Cross-sections follow Alkauskas, Yan and Van de Walle (Phys. Rev. B 90, 075202), on each method's anharmonic curves. All take HSE06's electron–phonon coupling with the bands within 26 meV of the edge, uncorrected for the cell's charge, and a point charge's Sommerfeld factor at HSE06's harmonic mean mass. That analysis is by our own code. There is no spin–orbit coupling, dispersion term, vibrational entropy or narrowing of the gap by vibrations.", "lab_check": {"result": "This kind missed most of the marks that were set before it was compared with measurements. Only its levels passed. The figures are HSE06's, mostly for Si, Ge and GaN, and no gate oxide or silicon nitride was checked.", "levels": "Passed in HSE06 and DD-r²SCAN, and missed in the other two. 55 of 57 were found, and missed by 0.13 eV on average (10% of the gap), and by up to 0.67. DD-r²SCAN's missed by 0.13, HISS's by 0.18 and r²SCAN's by 0.28. Differences within a host missed by 0.14 eV, which is 90% of their mean size, though those over 0.2 eV had the right sign in 93% of pairs. The only three in oxides (Ga₂O₃ and ZnO) were all about 0.4 eV too shallow (34 to 71% of their depth). HSE06's gaps of GaN and AlN are 8% too narrow, and the other hybrids' 5 to 16% too wide. Oxides' gaps may be further off.", "relaxation_energies": "Missed. 20 were too large by 0.17 eV on average (53% of the measured mean), as an offset and not a factor, and the other hybrids' were larger still. In GaN about 0.07 eV of that comes from how the measured ones are defined. Changes within a host were good to 28%, and those over 0.1 eV had the right sign in 96% of pairs. Ten phonon energies were 37% too low, largely as they leave out the ions beyond the cell.", "light": "Missed. All 16 energies were too low, by 0.45 eV on average (17%; DD-r²SCAN's missed by 12% and HISS's by 11%) and by up to 1.3 in ZnO, though changes over 0.2 eV within a host all had the right sign. Ten widths in GaN were within 11% on average, but their order was unreliable.", "cross_sections": "Missed badly. 30 of 44 got a value. The 16 that release under three times their relaxation energy were off by a median factor of 10, and by up to 10⁵. The other 14 were off by a median factor of about 6,000, and by up to 10¹⁰ or more, nearly all too low, as were all 7 at attractive centres.", "barriers": "Missed. The cross-sections' own had a value for only 11, which missed by 0.02 eV on average, or as much as their size. Of the 16 classical barriers on the curves, 8 were under 0.1 eV, and the rest were 0.12 to 2.3 eV. So a high barrier or a small cross-section here doesn't show that the real capture is slow."}, "known_error": "A random sample, of 69 levels of 25 defects, was repeated in HSE06 in a cell about twice as large, at one k-point. In gaps over 2 eV the levels moved by 0.3% of the gap on average, the relaxation energies by 1.5% of their mean and the barriers by 5% of theirs. In narrower gaps those were 1.3%, 7% and 27%, the last mostly in a few cases. Cross-sections typically moved under twofold, but at worst by over 10⁵ (in Ge). By the later, fuller set of those repeats, about one in nine distances between the minima, and one in seven Huang–Rhys factors, moved by 10% or more. Searching 26 crossings in all coordinates changed their barriers by about 20% of their mean, and lowered 5 by over 0.1 eV. In a small cell, VASP's HSE06 repeated 172 sums of the two relaxation energies to 0.3% of their mean in the wider gaps, and to 0.5% in the narrower. In one more it ended in another electronic state, and was 55% higher. A barrier that rests on an extended curve is rough. Searching 61 defects again, with three times the random moves, found a lower state at 7 of their 183 stable charges (4%).", "definitions": "Q is the mass-weighted distance along the straight line from the higher charge's minimum (x = 0) to the lower's (x = 1). A charge's relaxation energy is its energy at the other's structure above its own minimum. Its phonon energy is from the cell's curvature along Q about that minimum, and its Huang–Rhys factor counts the phonons in its relaxation. A barrier on the curves is the least classical energy at which the two states meet, with the carrier at its band's edge. Tunnelling or a crossing off the line can make a real activation energy far lower, and a repulsive centre's field adds to it. Marcus's is (released − λ)²/4λ, for the mean relaxation energy λ, where the two are within twofold. A capture is inverted if it releases more than the final charge's relaxation energy. Light's energies are vertical ones, between the level and that band's edge. They're given where they lie in the gap and both charges keep the carrier on the defect, and don't show that it glows. A width is at half height, for a Gaussian. It takes one vibration along the line for all those in the cell, and so is narrower than they would give wherever soft and stiff ones both take part. A cross-section is for direct capture by many phonons alone, into one final structure, and is the coefficient over √(3kT/m), with the density-of-states mass. It leaves out capture through excited or hydrogen-like states, other vibrations, Auger capture and light, so a real one can be far larger. The carrier is taken to be in its band, though many oxides trap holes by themselves. A host's atom between the sites, with an empty site beside it, has sometimes just swung aside by about 1 Å, with its bonds whole. A small v is a vacancy.", "notes_with_values_in_HSE06_unless_they_name_another_method": ["Some of these results are doubtful; see the notes after them."], "band_gap_eV": {"HSE06": 1.51, "DD-r²SCAN": 1.8, "HISS": 1.85, "r²SCAN": 1.17}, "level_above_valence_band_eV": {"HSE06": 0.16, "DD-r²SCAN": 0.27, "HISS": 0.17, "r²SCAN": 0.13}, "distance_between_the_minima_u½Å": {"HSE06": 2.11, "DD-r²SCAN": 2.37, "HISS": 2.5, "r²SCAN": 1.59}, "longest_move_of_an_atom_Å": {"HSE06": 0.06, "DD-r²SCAN": 0.06, "HISS": 0.07, "r²SCAN": 0.04}, "part_of_each_relaxation_energy_from_ions_beyond_the_cell_eV": 0.04, "states": [{"charge": 0, "net_spin_μB": 1, "structure_in_HSE06": "One Ag lies on a 4-fold site of Cd, with 4 Te at 2.79 to 2.81 Å.", "relaxation_is_a_rough_one_from_an_extended_curve_in": "DD-r²SCAN and HISS", "relaxation_energy_eV": {"HSE06": 0.07, "DD-r²SCAN": 0.07, "HISS": 0.08, "r²SCAN": 0.05}, "phonon_energy_meV": {"HSE06": 7, "DD-r²SCAN": 7, "HISS": 7, "r²SCAN": 7}, "Huang_Rhys_factor": {"HSE06": 5.7, "DD-r²SCAN": 6.7, "HISS": 7.3, "r²SCAN": 3.9}}, {"charge": -1, "net_spin_μB": 0, "structure_in_HSE06": "One Ag lies on a 4-fold site of Cd, with 4 Te at 2.80 Å.", "relaxation_energy_eV": {"HSE06": 0.08, "DD-r²SCAN": 0.09, "HISS": 0.11, "r²SCAN": 0.06}, "phonon_energy_meV": {"HSE06": 9, "DD-r²SCAN": 8, "HISS": 9, "r²SCAN": 8}, "Huang_Rhys_factor": {"HSE06": 6.5, "DD-r²SCAN": 7.7, "HISS": 8.9, "r²SCAN": 4.3}}], "electron_capture": {"reaction": "Ag_Cd(0) + e⁻ → Ag_Cd(-1)", "centre": "neutral", "energy_released_eV": {"HSE06": 1.36, "DD-r²SCAN": 1.53, "HISS": 1.68, "r²SCAN": 1.04}, "barrier_rests_on_an_extended_curve_in": "HSE06, DD-r²SCAN, HISS and r²SCAN", "barrier_on_the_curves_eV": {"HSE06": 2.3, "DD-r²SCAN": "over 2.5", "HISS": "over 2.5", "r²SCAN": "2.3 to over 2.5, by where the extension begins"}, "Marcus's_barrier_eV": {"HSE06": "over 2.5", "DD-r²SCAN": "over 2.5", "HISS": "over 2.5", "r²SCAN": "over 2.5"}, "emitted_light_eV": {"HSE06": 1.28, "DD-r²SCAN": 1.44, "HISS": 1.57, "r²SCAN": 0.98}, "its_width_at_0_K_eV": {"HSE06": 0.08, "DD-r²SCAN": 0.09, "HISS": 0.09, "r²SCAN": 0.07}, "absorbed_light_that_frees_the_carrier_eV": {"HSE06": 1.42, "r²SCAN": 1.09}, "doubts_on_the_cross_section": "In HSE06 the capture releases over three times its relaxation energy, where one vibration gives far too little, and other routes usually take over.", "direct_multiphonon_cross_section_at_300_K_cm²": {"HSE06": "under 1e-24", "DD-r²SCAN": "under 1e-24", "HISS": "under 1e-24"}, "in_HSE06": {"coupling_eV_per_u½Å": 0.0006, "coupling_taken_at": "Ag_Cd(0)", "Sommerfeld_factor_at_300_K": 1.0}}, "hole_capture": {"reaction": "Ag_Cd(-1) + h⁺ → Ag_Cd(0)", "centre": "attractive", "energy_released_eV": {"HSE06": 0.16, "DD-r²SCAN": 0.27, "HISS": 0.17, "r²SCAN": 0.13}, "barrier_rests_on_an_extended_curve_in": "HSE06, DD-r²SCAN, HISS and r²SCAN", "barrier_on_the_curves_eV": {"HSE06": 0.04, "DD-r²SCAN": 0.15, "HISS": 0.03, "r²SCAN": 0.03}, "Marcus's_barrier_eV": {"HSE06": 0.02, "DD-r²SCAN": 0.11, "HISS": 0.02, "r²SCAN": 0.03}, "emitted_light_eV": {"HSE06": 0.09, "r²SCAN": 0.08}, "its_width_at_0_K_eV": {"HSE06": 0.07}, "absorbed_light_that_frees_the_carrier_eV": {"HSE06": 0.24, "DD-r²SCAN": 0.36, "HISS": 0.27, "r²SCAN": 0.19}, "no_cross_section": "No usable electron–phonon coupling was obtained."}, "agreement_between_methods": {"the_level_lies": {"in the gap's lower half": "HSE06, DD-r²SCAN, HISS and r²SCAN"}, "the_lower_barrier_on_the_curves_is": {"the hole's": "HSE06, DD-r²SCAN and HISS"}, "the_electron's_capture_is": {"inverted": "HSE06, DD-r²SCAN, HISS and r²SCAN"}, "the_hole's_capture_is": {"inverted": "HSE06, DD-r²SCAN, HISS and r²SCAN"}, "range_of_λ_among_the_hybrids_as_percent_of_its_mean": 24}, "atoms_in_HSE06": {"orbital_that_takes_the_carrier": "By Löwdin's projections at x = 0.5 and one k-point, which can make like atoms differ, it has 15% on Te4 (mostly p), 6% on Te3 (mostly p) and 6% on Te2 (mostly p), and 26% on the half of the atoms that is furthest from the defect.", "bonds_and_near_distances_that_change_most_Å_from_0_to_-1": ["Cd4–Te4 2.835 → 2.798", "Te4–Cd5 2.832 → 2.797", "Te3–Cd1 2.831 → 2.798", "Te2–Cd2 2.828 → 2.798", "Cd6–Te4 2.823 → 2.797", "Te1–Cd3 2.817 → 2.798"], "columns": "atom | place at x = 0, in Å from the defect's middle | move to x = 1, in Å | moments at x = 0 and 1, in μB | Bader charges likewise", "nearest_atoms": ["Ag1 | 0.00 0.00 0.00 | -0.01 -0.01 0.01 | 0.07 0.00 | 0.15 0.15", "Te1 | -1.63 1.60 -1.60 | 0.00 0.01 -0.01 | 0.03 0.00 | -0.56 -0.57", "Te2 | 1.58 1.59 1.66 | 0.03 0.01 -0.03 | 0.06 0.00 | -0.55 -0.57", "Te3 | 1.57 -1.66 -1.59 | 0.03 0.03 -0.01 | 0.07 0.00 | -0.54 -0.57", "Te4 | -1.60 -1.64 1.63 | -0.03 0.01 0.00 | 0.17 0.00 | -0.49 -0.57", "Cd1 | 3.21 -0.04 -3.23 | 0.02 -0.01 -0.01 | 0.01 0.00 | 0.62 0.62", "Cd2 | 3.22 3.24 0.04 | 0.02 0.00 0.01 | 0.01 0.00 | 0.62 0.62", "Cd3 | -0.06 3.25 -3.25 | 0.00 -0.01 0.01 | 0.01 0.00 | 0.62 0.62", "Cd4 | -3.25 0.00 3.26 | -0.02 -0.05 0.01 | 0.01 0.00 | 0.62 0.62", "Cd5 | -3.25 -3.26 0.00 | -0.01 0.00 0.05 | 0.01 0.00 | 0.62 0.62", "Cd6 | -0.01 -3.28 3.28 | -0.05 0.02 -0.02 | 0.00 0.00 | 0.62 0.62"]}, "curves_in_HSE06": {"columns": "x | Q in u½Å | the cell's energy in eV above its own minimum, of Ag_Cd(0) | of Ag_Cd(-1). Brackets mark a point that the curve leaves out, as one charge's electrons are changing their state there or before it, and a dash one that wasn't obtained.", "points": ["-9.74 | -20.55 | 2.587 | –", "-7.15 | -15.10 | 1.396 | (2.301)", "-4.78 | -10.08 | 0.612 | 1.195", "-2.40 | -5.06 | 0.148 | 0.427", "0.00 | 0.00 | 0.000 | 0.038", "0.25 | 0.53 | 0.002 | 0.022", "0.50 | 1.06 | 0.006 | 0.010", "0.75 | 1.58 | 0.014 | 0.002", "1.00 | 2.11 | 0.024 | 0.000", "2.91 | 6.14 | (0.205) | 0.143", "4.88 | 10.31 | – | 0.608", "6.85 | 14.46 | – | 1.407", "8.88 | 18.75 | – | 2.607"]}, "host_crystal": {"primitive_cell_Å": ["3.2787 -3.2787 0.0000", "-3.2787 0.0000 -3.2787", "3.2787 3.2787 0.0000"], "supercell_matrix": [[-3, -6, -3], [-3, 0, 3], [-3, 0, -3]], "nearest_image_Å": 19.7, "means_over_directions_in_r²SCAN": {"optical_permittivity": 7.52, "static_permittivity": 10.7, "mean_longitudinal_optical_phonon_meV": 20}, "masses_of_one_band_and_valley_in_HSE06": {"electron": {"density_of_states": 0.097, "harmonic_mean": 0.097}, "hole": {"density_of_states": 0.79, "harmonic_mean": 0.22}}}, "notes_on_the_results": {"notes_with_values_in_HSE06_unless_they_name_another_method": ["In r²SCAN the carrier's orbital reaches across much of the cell, so its values may depend on the cell's size."]}, "run_times": ["HSE06 relaxation and search for lower electronic states in our DFT code, 3 runs (216 atoms): 35 to 53 s each on one H100.", "HSE06 in our DFT code: both charges' relaxations, the points of both curves, and the searches for lower electronic states (216 atoms): 390 s on one H100.", "HSE06 relaxation of the perfect supercell, and band edges in the primitive cell, in our DFT code (216 atoms): 21 s on one H100.", "HSE06 electron–phonon couplings with the band edges in our DFT code (216 atoms): 260 s on one H100.", "DD-r²SCAN in our DFT code: both charges' relaxations, the points of both curves, and the searches for lower electronic states (216 atoms): 1,192 s on one H100.", "DD-r²SCAN relaxation of the perfect supercell, and band edges in the primitive cell, in our DFT code (216 atoms): 25 s on one H100.", "HISS in our DFT code: both charges' relaxations, the points of both curves, and the searches for lower electronic states (216 atoms): 601 s on one H100.", "HISS relaxation of the perfect supercell, and band edges in the primitive cell, in our DFT code (216 atoms): 27 s on one H100.", "r²SCAN in our DFT code: both charges' relaxations, the points of both curves, and the searches for lower electronic states (216 atoms): 5,688 s on 32 vCPUs (AMD EPYC 9755).", "r²SCAN relaxation of the perfect supercell, and band edges in the primitive cell, in our DFT code (216 atoms): 107 s on 32 vCPUs (Intel Xeon)."]}